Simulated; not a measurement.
{"material": "amorphous Be₀.₉Ba₀.₁O₁ on 4H-SiC", "family": "amorphous insulators on GaN and silicon carbide", "design": {"channel": "4H-SiC", "host": "Be", "guest": "Ba", "share": 0.1, "nitrogen": 0}, "what": "one periodic stack of amorphous Be₀.₉Ba₀.₁O₁ and 4H-SiC(0001), with two interfaces", "formula": "Ba7Be59C120H24O78Si120", "method": "Quenched from the melt with the learned potential PET-MAD, and partly relaxed in r²SCAN with the channel's inner planes held. The barriers use this stack's line-up, HSE06 edges for the channel, and dielectric-dependent PBE0 edges for the vibrating glass. The channel is two mirrored halves, whose backs are capped with hydrogen and face each other across a gap.", "check_against_measurements": {"summary": "Barriers for holes were compared with 18 photoemission values from three groups, mostly of simple oxides on GaN. A change of insulator within one group's values was 0.63 eV off, against 1.03 eV for predicting no change, but among the metal oxides alone it was hardly better than predicting no change. Barriers for electrons failed the same check (1.6 eV off, no better than no change), and oxynitrides, the interface's own dipole and the other properties are unchecked.", "properties": {"barrier for holes": {"bar": "missed, with an error in a change of 0.63 eV, where 0.5 was allowed and predicting no change gives 1.03", "least_change_taken_as_resolved": "0.65 eV"}}, "failed": {"barrier for electrons": "an error in a change of 1.63 eV, against a bar of 0.50 and 1.60 for predicting no change"}}, "known_limit": "Against 12 measured cases on GaN and SiC, ten of this method's conduction edges were within about 0.8 eV, as often high as low. MgO's was about 3 eV too low, and that of an oxide of Al and Ti 1.5 eV too high. So a change in the barrier for electrons between insulators was no better than predicting none.", "caveats": ["By our own rule, a cell is partly crystallised if its cations' strongest Bragg peak is over half a perfect crystal's. Glassy ones have 0.15 to 0.4 of it, and some lie between.", "The hybrid's gaps of these glasses can miss those of real films by about 2 eV either way. Silica's is 9.9 eV against a measured 8.9 (Afanas'ev and Stesmans, 2000), and MgO's barriers on GaN are 2.3 eV for holes and 0.1 for electrons, against a measured 1.2 and 2.8 (Supardan and colleagues, 2019)."], "quench_ps": 14.1, "partly_crystallised": false, "strongest_bragg_peak_of_the_cations": 0.119, "barriers_ev": {"electrons": 1.649, "holes": 2.642}, "r2scan_gap_at_one_k_point_ev": 2.766, "largest_force_left_ev_angstrom": 0.063, "structure_from_learned_potential": {"lattice_angstrom": [[9.228, 5.328, 0.0], [-9.228, 5.328, 0.0], [0.0, 0.0, 45.371]], "sites_fractional": [["Si", 0.0009, 0.5006, 0.6052], ["Si", 0.1733, 0.8419, 0.6049], ["Si", 0.9885, 0.9951, 0.605], ["Si", 0.1602, 0.334, 0.6066], ["Si", 0.335, 0.6729, 0.6055], ["Si", 0.3309, 0.1719, 0.6031], ["Si", 0.5092, 0.505, 0.6066], ["Si", 0.6613, 0.8332, 0.6036], ["Si", 0.4991, 0.0077, 0.602], ["Si", 0.6717, 0.3387, 0.6014], ["Si", 0.8404, 0.6684, 0.6044], ["Si", 0.8294, 0.1652, 0.6022], ["C", 0.1671, 0.6693, 0.5917], ["C", 0.3336, 0.0054, 0.5887], ["C", 0.1596, 0.167, 0.5916], ["C", 0.3349, 0.5023, 0.5933], ["C", 0.4979, 0.8369, 0.5902], ["C", 0.5015, 0.3374, 0.5904], ["C", 0.6715, 0.6713, 0.5909], ["C", 0.8281, 0.9988, 0.5893], ["C", 0.6664, 0.1691, 0.5882], ["C", 0.8381, 0.5044, 0.5892], ["C", 0.0033, 0.8371, 0.591], ["C", 0.9975, 0.3344, 0.5904], ["Si", 0.1666, 0.6669, 0.5492], ["Si", 0.3331, 0.0007, 0.548], ["Si", 0.1648, 0.1666, 0.5493], ["Si", 0.3336, 0.5002, 0.55], ["Si", 0.4994, 0.8336, 0.5484], ["Si", 0.5001, 0.3344, 0.5487], ["Si", 0.6676, 0.6673, 0.549], ["Si", 0.8325, 0.9995, 0.5481], ["Si", 0.6665, 0.1669, 0.5475], ["Si", 0.8346, 0.5011, 0.5481], ["Si", 0.0008, 0.8342, 0.549], ["Si", 0.9998, 0.3337, 0.5487], ["C", 0.1667, 0.5, 0.5348], ["C", 0.3333, 0.8333, 0.5348], ["C", 0.1667, 1.0, 0.5348], ["C", 0.3333, 0.3333, 0.5348], ["C", 0.5, 0.6667, 0.5348], ["C", 0.5, 0.1667, 0.5348], ["C", 0.6667, 0.5, 0.5348], ["C", 0.8333, 0.8333, 0.5348], ["C", 0.6667, 1.0, 0.5348], ["C", 0.8333, 0.3333, 0.5348], ["C", 0.0, 0.6667, 0.5348], ["C", 0.0, 0.1667, 0.5348], ["Si", 0.1667, 0.5, 0.493], ["Si", 0.3333, 0.8333, 0.493], ["Si", 0.1667, 1.0, 0.493], ["Si", 0.3333, 0.3333, 0.493], ["Si", 0.5, 0.6667, 0.493], ["Si", 0.5, 0.1667, 0.493], ["Si", 0.6667, 0.5, 0.493], ["Si", 0.8333, 0.8333, 0.493], ["Si", 0.6667, 1.0, 0.493], ["Si", 0.8333, 0.3333, 0.493], ["Si", 0.0, 0.6667, 0.493], ["Si", 0.0, 0.1667, 0.493], ["C", 0.1667, 0.6667, 0.4791], ["C", 0.3333, 0.0, 0.4791], ["C", 0.1667, 0.1667, 0.4791], ["C", 0.3333, 0.5, 0.4791], ["C", 0.5, 0.8333, 0.4791], ["C", 0.5, 0.3333, 0.4791], ["C", 0.6667, 0.6667, 0.4791], ["C", 0.8333, 0.0, 0.4791], ["C", 0.6667, 0.1667, 0.4791], ["C", 0.8333, 0.5, 0.4791], ["C", 0.0, 0.8333, 0.4791], ["C", 0.0, 0.3333, 0.4791], ["Si", 0.1667, 0.6667, 0.4375], ["Si", 0.3333, 0.0, 0.4375], ["Si", 0.1667, 0.1667, 0.4375], ["Si", 0.3333, 0.5, 0.4375], ["Si", 0.5, 0.8333, 0.4375], ["Si", 0.5, 0.3333, 0.4375], ["Si", 0.6667, 0.6667, 0.4375], ["Si", 0.8333, 0.0, 0.4375], ["Si", 0.6667, 0.1667, 0.4375], ["Si", 0.8333, 0.5, 0.4375], ["Si", 0.0, 0.8333, 0.4375], ["Si", 0.0, 0.3333, 0.4375], ["C", 1.0, 0.5, 0.4238], ["C", 0.1667, 0.8333, 0.4238], ["C", 0.0, 0.0, 0.4238], ["C", 0.1667, 0.3333, 0.4238], ["C", 0.3333, 0.6667, 0.4238], ["C", 0.3333, 0.1667, 0.4238], ["C", 0.5, 0.5, 0.4238], ["C", 0.6667, 0.8333, 0.4238], ["C", 0.5, 1.0, 0.4238], ["C", 0.6667, 0.3333, 0.4238], ["C", 0.8333, 0.6667, 0.4238], ["C", 0.8333, 0.1667, 0.4238], ["Si", 1.0, 0.5, 0.382], ["Si", 0.1667, 0.8333, 0.382], ["Si", 0.0, 0.0, 0.382], ["Si", 0.1667, 0.3333, 0.382], ["Si", 0.3333, 0.6667, 0.382], ["Si", 0.3333, 0.1667, 0.382], ["Si", 0.5, 0.5, 0.382], ["Si", 0.6667, 0.8333, 0.382], ["Si", 0.5, 1.0, 0.382], ["Si", 0.6667, 0.3333, 0.382], ["Si", 0.8333, 0.6667, 0.382], ["Si", 0.8333, 0.1667, 0.382], ["C", 0.1667, 0.6667, 0.3681], ["C", 0.3333, 0.0, 0.3681], ["C", 0.1667, 0.1667, 0.3681], ["C", 0.3333, 0.5, 0.3681], ["C", 0.5, 0.8333, 0.3681], ["C", 0.5, 0.3333, 0.3681], ["C", 0.6667, 0.6667, 0.3681], ["C", 0.8333, 0.0, 0.3681], ["C", 0.6667, 0.1667, 0.3681], ["C", 0.8333, 0.5, 0.3681], ["C", 0.0, 0.8333, 0.3681], ["C", 0.0, 0.3333, 0.3681], ["H", 0.1667, 0.6667, 0.3445], ["H", 0.3333, 0.0, 0.3445], ["H", 0.1667, 0.1667, 0.3445], ["H", 0.3333, 0.5, 0.3445], ["H", 0.5, 0.8333, 0.3445], ["H", 0.5, 0.3333, 0.3445], ["H", 0.6667, 0.6667, 0.3445], ["H", 0.8333, 0.0, 0.3445], ["H", 0.6667, 0.1667, 0.3445], ["H", 0.8333, 0.5, 0.3445], ["H", 0.0, 0.8333, 0.3445], ["H", 0.0, 0.3333, 0.3445], ["Si", 0.0024, 0.501, 0.0023], ["Si", 0.1649, 0.8307, 0.0019], ["Si", 0.9942, 0.9966, 0.9985], ["Si", 0.168, 0.3371, 0.0009], ["Si", 0.3326, 0.6668, 0.0019], ["Si", 0.3356, 0.1606, 0.9967], ["Si", 0.4929, 0.5004, 0.9972], ["Si", 0.6682, 0.8369, 0.0006], ["Si", 0.4981, 0.9968, 0.0011], ["Si", 0.6653, 0.3366, 0.9988], ["Si", 0.8355, 0.6669, 0.9993], ["Si", 0.8356, 0.1741, 0.0011], ["C", 0.1676, 0.6675, 0.0155], ["C", 0.3325, 0.998, 0.0142], ["C", 0.1669, 0.1648, 0.0107], ["C", 0.3328, 0.5012, 0.0148], ["C", 0.5005, 0.8324, 0.0147], ["C", 0.496, 0.3334, 0.0119], ["C", 0.6661, 0.6657, 0.0119], ["C", 0.8341, 0.0038, 0.0136], ["C", 0.6644, 0.1673, 0.0132], ["C", 0.834, 0.5009, 0.0137], ["C", 0.9991, 0.8341, 0.0142], ["C", 0.0019, 0.335, 0.0157], ["Si", 0.167, 0.6668, 0.0564], ["Si", 0.3333, 0.0002, 0.0556], ["Si", 0.167, 0.166, 0.0543], ["Si", 0.3335, 0.5001, 0.0559], ["Si", 0.5001, 0.8331, 0.056], ["Si", 0.4987, 0.3333, 0.0543], ["Si", 0.6662, 0.6658, 0.0546], ["Si", 0.8339, 0.0007, 0.0554], ["Si", 0.6661, 0.167, 0.0553], ["Si", 0.8331, 0.5002, 0.0554], ["Si", 0.9996, 0.8336, 0.0556], ["Si", 0.0005, 0.3336, 0.0564], ["C", 0.1667, 0.5, 0.0692], ["C", 0.3333, 0.8333, 0.0692], ["C", 0.1667, 1.0, 0.0692], ["C", 0.3333, 0.3333, 0.0692], ["C", 0.5, 0.6667, 0.0692], ["C", 0.5, 0.1667, 0.0692], ["C", 0.6667, 0.5, 0.0692], ["C", 0.8333, 0.8333, 0.0692], ["C", 0.6667, 1.0, 0.0692], ["C", 0.8333, 0.3333, 0.0692], ["C", 0.0, 0.6667, 0.0692], ["C", 0.0, 0.1667, 0.0692], ["Si", 0.1667, 0.5, 0.111], ["Si", 0.3333, 0.8333, 0.111], ["Si", 0.1667, 1.0, 0.111], ["Si", 0.3333, 0.3333, 0.111], ["Si", 0.5, 0.6667, 0.111], ["Si", 0.5, 0.1667, 0.111], ["Si", 0.6667, 0.5, 0.111], ["Si", 0.8333, 0.8333, 0.111], ["Si", 0.6667, 1.0, 0.111], ["Si", 0.8333, 0.3333, 0.111], ["Si", 0.0, 0.6667, 0.111], ["Si", 0.0, 0.1667, 0.111], ["C", 0.1667, 0.6667, 0.1249], ["C", 0.3333, 0.0, 0.1249], ["C", 0.1667, 0.1667, 0.1249], ["C", 0.3333, 0.5, 0.1249], ["C", 0.5, 0.8333, 0.1249], ["C", 0.5, 0.3333, 0.1249], ["C", 0.6667, 0.6667, 0.1249], ["C", 0.8333, 0.0, 0.1249], ["C", 0.6667, 0.1667, 0.1249], ["C", 0.8333, 0.5, 0.1249], ["C", 0.0, 0.8333, 0.1249], ["C", 0.0, 0.3333, 0.1249], ["Si", 0.1667, 0.6667, 0.1665], ["Si", 0.3333, 0.0, 0.1665], ["Si", 0.1667, 0.1667, 0.1665], ["Si", 0.3333, 0.5, 0.1665], ["Si", 0.5, 0.8333, 0.1665], ["Si", 0.5, 0.3333, 0.1665], ["Si", 0.6667, 0.6667, 0.1665], ["Si", 0.8333, 0.0, 0.1665], ["Si", 0.6667, 0.1667, 0.1665], ["Si", 0.8333, 0.5, 0.1665], ["Si", 0.0, 0.8333, 0.1665], ["Si", 0.0, 0.3333, 0.1665], ["C", 1.0, 0.5, 0.1802], ["C", 0.1667, 0.8333, 0.1802], ["C", 0.0, 0.0, 0.1802], ["C", 0.1667, 0.3333, 0.1802], ["C", 0.3333, 0.6667, 0.1802], ["C", 0.3333, 0.1667, 0.1802], ["C", 0.5, 0.5, 0.1802], ["C", 0.6667, 0.8333, 0.1802], ["C", 0.5, 1.0, 0.1802], ["C", 0.6667, 0.3333, 0.1802], ["C", 0.8333, 0.6667, 0.1802], ["C", 0.8333, 0.1667, 0.1802], ["Si", 1.0, 0.5, 0.222], ["Si", 0.1667, 0.8333, 0.222], ["Si", 0.0, 0.0, 0.222], ["Si", 0.1667, 0.3333, 0.222], ["Si", 0.3333, 0.6667, 0.222], ["Si", 0.3333, 0.1667, 0.222], ["Si", 0.5, 0.5, 0.222], ["Si", 0.6667, 0.8333, 0.222], ["Si", 0.5, 1.0, 0.222], ["Si", 0.6667, 0.3333, 0.222], ["Si", 0.8333, 0.6667, 0.222], ["Si", 0.8333, 0.1667, 0.222], ["C", 0.1667, 0.6667, 0.2359], ["C", 0.3333, 0.0, 0.2359], ["C", 0.1667, 0.1667, 0.2359], ["C", 0.3333, 0.5, 0.2359], ["C", 0.5, 0.8333, 0.2359], ["C", 0.5, 0.3333, 0.2359], ["C", 0.6667, 0.6667, 0.2359], ["C", 0.8333, 0.0, 0.2359], ["C", 0.6667, 0.1667, 0.2359], ["C", 0.8333, 0.5, 0.2359], ["C", 0.0, 0.8333, 0.2359], ["C", 0.0, 0.3333, 0.2359], ["H", 0.1667, 0.6667, 0.2595], ["H", 0.3333, 0.0, 0.2595], ["H", 0.1667, 0.1667, 0.2595], ["H", 0.3333, 0.5, 0.2595], ["H", 0.5, 0.8333, 0.2595], ["H", 0.5, 0.3333, 0.2595], ["H", 0.6667, 0.6667, 0.2595], ["H", 0.8333, 0.0, 0.2595], ["H", 0.6667, 0.1667, 0.2595], ["H", 0.8333, 0.5, 0.2595], ["H", 0.0, 0.8333, 0.2595], ["H", 0.0, 0.3333, 0.2595], ["O", 0.5804, 0.0109, 0.8823], ["Be", 0.0536, 0.8737, 0.8401], ["O", 0.6608, 0.1674, 0.6812], ["O", 0.1472, 0.8064, 0.9654], ["O", 0.2107, 0.0013, 0.8383], ["Be", 0.1336, 0.3552, 0.9052], ["Be", 0.4943, 0.7686, 0.663], ["Be", 0.8698, 0.6138, 0.8067], ["O", 0.9173, 0.0468, 0.8332], ["O", 0.816, 0.2871, 0.7929], ["O", 0.7281, 0.5096, 0.9151], ["Be", 0.0099, 0.836, 0.9516], ["Be", 0.7979, 0.9806, 0.6521], ["O", 0.4831, 0.9714, 0.9647], ["O", 0.3435, 0.7326, 0.8772], ["Be", 0.7488, 0.3896, 0.7904], ["O", 0.6724, 0.5387, 0.7278], ["Be", 0.4666, 0.012, 0.764], ["Be", 0.981, 0.2058, 0.8515], ["Be", 0.1524, 0.656, 0.9529], ["O", 0.7146, 0.2462, 0.9167], ["O", 0.5193, 0.8308, 0.9194], ["O", 0.9981, 0.4948, 0.6422], ["O", 0.2018, 0.5133, 0.6856], ["O", 0.2103, 0.8735, 0.6401], ["Be", 0.5864, 0.695, 0.8155], ["Be", 0.8124, 0.1982, 0.9331], ["Be", 0.3407, 0.0851, 0.8196], ["Be", 0.76, 0.5772, 0.6983], ["Be", 0.6484, 0.9663, 0.9067], ["O", 0.0466, 0.8712, 0.6832], ["O", 0.3258, 0.1645, 0.6387], ["Be", 0.8116, 0.1633, 0.6822], ["Be", 0.0691, 0.3975, 0.6652], ["O", 0.795, 0.0108, 0.6857], ["O", 0.7708, 0.2968, 0.7304], ["Be", 0.978, 0.3776, 0.8034], ["O", 0.6831, 0.7864, 0.8416], ["Be", 0.6808, 0.1843, 0.8831], ["Be", 0.6535, 0.9129, 0.7032], ["Be", 0.5202, 0.4154, 0.7205], ["Be", 0.6966, 0.3685, 0.9316], ["O", 0.3371, 0.6708, 0.7276], ["O", 0.7933, 0.4665, 0.6858], ["O", 0.4612, 0.5078, 0.9621], ["O", 0.2605, 0.1336, 0.7318], ["O", 0.4507, 0.2636, 0.8237], ["O", 0.948, 0.8627, 0.8662], ["Be", 0.4502, 0.2289, 0.7854], ["O", 0.9362, 0.9653, 0.6403], ["Be", 0.6703, 0.1837, 0.6468], ["O", 0.4931, 0.6482, 0.6831], ["Be", 0.3664, 0.5626, 0.7052], ["Be", 0.3177, 0.5005, 0.9497], ["Be", 0.9113, 0.792, 0.665], ["O", 0.3429, 0.127, 0.9614], ["O", 0.8641, 0.2131, 0.966], ["Ba", 0.1365, 0.1464, 0.6824], ["O", 0.6691, 0.8459, 0.7315], ["O", 0.7976, 0.1383, 0.6384], ["Ba", 0.2898, 0.1416, 0.8863], ["O", 0.0404, 0.3015, 0.8221], ["Be", 0.4212, 0.3831, 0.8092], ["Be", 0.3424, 0.037, 0.6492], ["Be", 0.688, 0.3054, 0.6992], ["O", 0.3479, 0.7012, 0.6417], ["O", 0.2746, 0.4963, 0.9141], ["Be", 0.9579, 0.15, 0.8064], ["Be", 0.6301, 0.8794, 0.7624], ["Be", 0.9961, 0.5403, 0.7643], ["O", 0.8581, 0.6836, 0.9631], ["Be", 0.8422, 0.4917, 0.6528], ["Be", 0.5031, 0.0252, 0.6781], ["O", 0.6261, 0.2674, 0.8638], ["O", 0.0865, 0.2286, 0.8826], ["Be", 0.7718, 0.6436, 0.9332], ["Be", 0.7993, 0.6216, 0.7499], ["Be", 0.6064, 0.6348, 0.6656], ["Be", 0.9282, 0.8404, 0.899], ["O", 0.3898, 0.9622, 0.7344], ["O", 0.602, 0.314, 0.7733], ["Ba", 0.8956, 0.4907, 0.876], ["O", 0.505, 0.0428, 0.6384], ["O", 0.3295, 0.672, 0.9646], ["Be", 0.7858, 0.1585, 0.7708], ["Be", 0.1816, 0.8244, 0.9171], ["Be", 0.0185, 0.3564, 0.954], ["Ba", 0.0675, 0.967, 0.7702], ["O", 0.5467, 0.5201, 0.6412], ["O", 0.1688, 0.3646, 0.9649], ["O", 0.5721, 0.7766, 0.789], ["O", 0.0545, 0.8554, 0.9177], ["Be", 0.387, 0.0215, 0.9467], ["Be", 0.923, 0.3832, 0.7162], ["Be", 0.2348, 0.6505, 0.6674], ["Be", 0.3708, 0.0888, 0.7174], ["O", 0.8724, 0.7777, 0.742], ["Be", 0.5043, 0.8333, 0.9525], ["O", 0.9028, 0.1118, 0.7754], ["Be", 0.925, 0.1811, 0.8966], ["O", 0.1316, 0.3274, 0.6419], ["O", 0.9883, 0.3218, 0.92], ["Be", 0.1773, 0.6036, 0.713], ["O", 0.2158, 0.7454, 0.6914], ["O", 0.6477, 0.8361, 0.6406], ["O", 0.6682, 0.3494, 0.9641], ["O", 0.7051, 0.3399, 0.6367], ["O", 0.9498, 0.3043, 0.6894], ["O", 0.532, 0.2722, 0.7161], ["O", 0.3401, 0.9516, 0.915], ["O", 0.6634, 0.8552, 0.9646], ["Be", 0.261, 0.635, 0.9023], ["Ba", 0.3102, 0.5551, 0.7773], ["Be", 0.3694, 0.8256, 0.7139], ["O", 0.848, 0.2085, 0.8695], ["O", 0.028, 0.5059, 0.9662], ["O", 0.3533, 0.0274, 0.6835], ["Be", 0.8446, 0.8902, 0.8454], ["O", 0.0378, 0.5209, 0.7326], ["O", 0.9719, 0.7651, 0.816], ["O", 0.3767, 0.4209, 0.7237], ["Ba", 0.5333, 0.6252, 0.8846], ["O", 0.0697, 0.5298, 0.792], ["Be", 0.7592, 0.7757, 0.721], ["O", 0.1511, 0.6656, 0.9187], ["Be", 0.8054, 0.9151, 0.9412], ["O", 0.7602, 0.7133, 0.6848], ["Be", 0.6395, 0.2979, 0.7426], ["Be", 0.4301, 0.8787, 0.8953], ["O", 0.5065, 0.8875, 0.6885], ["O", 0.3463, 0.3035, 0.779], ["Be", 0.6139, 0.3384, 0.837], ["O", 0.6207, 0.0258, 0.7677], ["O", 0.8654, 0.6566, 0.6401], ["O", 0.8578, 0.5556, 0.773], ["Be", 0.3176, 0.2837, 0.7448], ["Ba", 0.6311, 0.003, 0.8275], ["O", 0.4747, 0.532, 0.8206], ["O", 0.806, 0.0472, 0.919], ["O", 0.7506, 0.4691, 0.8222], ["O", 0.3915, 0.0565, 0.7898], ["O", 0.9658, 0.9612, 0.9625], ["Be", 0.1794, 0.8594, 0.6775], ["O", 0.7881, 0.7879, 0.9185]]}, "structure_after_r2scan": {"lattice_angstrom": [[9.228, 5.328, 0.0], [-9.228, 5.328, 0.0], [0.0, 0.0, 45.371]], "sites_fractional": [["Si", 0.0007, 0.499, 0.605], ["Si", 0.1722, 0.8398, 0.6047], ["Si", 0.9897, 0.9959, 0.6046], ["Si", 0.1606, 0.3326, 0.6062], ["Si", 0.335, 0.671, 0.6052], ["Si", 0.3304, 0.1698, 0.6032], ["Si", 0.5083, 0.5026, 0.6063], ["Si", 0.6617, 0.8316, 0.6034], ["Si", 0.4985, 0.0052, 0.6017], ["Si", 0.6705, 0.3366, 0.6013], ["Si", 0.8394, 0.6668, 0.6045], ["Si", 0.8295, 0.1639, 0.6022], ["C", 0.1669, 0.6679, 0.5917], ["C", 0.333, 0.0035, 0.5887], ["C", 0.1606, 0.1664, 0.5913], ["C", 0.3349, 0.501, 0.5931], ["C", 0.498, 0.8355, 0.5902], ["C", 0.5006, 0.3352, 0.5903], ["C", 0.671, 0.6695, 0.5908], ["C", 0.828, 0.9979, 0.5891], ["C", 0.6662, 0.1675, 0.5883], ["C", 0.8373, 0.5028, 0.5893], ["C", 0.0027, 0.8358, 0.5911], ["C", 0.9973, 0.333, 0.5903], ["Si", 0.1665, 0.6666, 0.5492], ["Si", 0.333, 0.0004, 0.548], ["Si", 0.165, 0.1665, 0.5492], ["Si", 0.3336, 0.4999, 0.5499], ["Si", 0.4995, 0.8335, 0.5484], ["Si", 0.4999, 0.3338, 0.5487], ["Si", 0.6677, 0.6671, 0.549], ["Si", 0.8324, 0.9994, 0.5481], ["Si", 0.6665, 0.1666, 0.5475], ["Si", 0.8345, 0.5009, 0.5482], ["Si", 0.0007, 0.8339, 0.549], ["Si", 0.9995, 0.3333, 0.5487], ["C", 0.1667, 0.5, 0.5348], ["C", 0.3333, 0.8333, 0.5348], ["C", 0.1667, 1.0, 0.5348], ["C", 0.3333, 0.3333, 0.5348], ["C", 0.5, 0.6667, 0.5348], ["C", 0.5, 0.1667, 0.5348], ["C", 0.6667, 0.5, 0.5348], ["C", 0.8333, 0.8333, 0.5348], ["C", 0.6667, 1.0, 0.5348], ["C", 0.8333, 0.3333, 0.5348], ["C", 0.0, 0.6667, 0.5348], ["C", 0.0, 0.1667, 0.5348], ["Si", 0.1667, 0.5, 0.493], ["Si", 0.3333, 0.8333, 0.493], ["Si", 0.1667, 1.0, 0.493], ["Si", 0.3333, 0.3333, 0.493], ["Si", 0.5, 0.6667, 0.493], ["Si", 0.5, 0.1667, 0.493], ["Si", 0.6667, 0.5, 0.493], ["Si", 0.8333, 0.8333, 0.493], ["Si", 0.6667, 1.0, 0.493], ["Si", 0.8333, 0.3333, 0.493], ["Si", 0.0, 0.6667, 0.493], ["Si", 0.0, 0.1667, 0.493], ["C", 0.1667, 0.6667, 0.4791], ["C", 0.3333, 0.0, 0.4791], ["C", 0.1667, 0.1667, 0.4791], ["C", 0.3333, 0.5, 0.4791], ["C", 0.5, 0.8333, 0.4791], ["C", 0.5, 0.3333, 0.4791], ["C", 0.6667, 0.6667, 0.4791], ["C", 0.8333, 0.0, 0.4791], ["C", 0.6667, 0.1667, 0.4791], ["C", 0.8333, 0.5, 0.4791], ["C", 0.0, 0.8333, 0.4791], ["C", 0.0, 0.3333, 0.4791], ["Si", 0.1667, 0.6667, 0.4375], ["Si", 0.3333, 0.0, 0.4375], ["Si", 0.1667, 0.1667, 0.4375], ["Si", 0.3333, 0.5, 0.4375], ["Si", 0.5, 0.8333, 0.4375], ["Si", 0.5, 0.3333, 0.4375], ["Si", 0.6667, 0.6667, 0.4375], ["Si", 0.8333, 0.0, 0.4375], ["Si", 0.6667, 0.1667, 0.4375], ["Si", 0.8333, 0.5, 0.4375], ["Si", 0.0, 0.8333, 0.4375], ["Si", 0.0, 0.3333, 0.4375], ["C", 1.0, 0.5, 0.4238], ["C", 0.1667, 0.8333, 0.4238], ["C", 0.0, 0.0, 0.4238], ["C", 0.1667, 0.3333, 0.4238], ["C", 0.3333, 0.6667, 0.4238], ["C", 0.3333, 0.1667, 0.4238], ["C", 0.5, 0.5, 0.4238], ["C", 0.6667, 0.8333, 0.4238], ["C", 0.5, 1.0, 0.4238], ["C", 0.6667, 0.3333, 0.4238], ["C", 0.8333, 0.6667, 0.4238], ["C", 0.8333, 0.1667, 0.4238], ["Si", 1.0, 0.5, 0.382], ["Si", 0.1667, 0.8333, 0.382], ["Si", 0.0, 0.0, 0.382], ["Si", 0.1667, 0.3333, 0.382], ["Si", 0.3333, 0.6667, 0.382], ["Si", 0.3333, 0.1667, 0.382], ["Si", 0.5, 0.5, 0.382], ["Si", 0.6667, 0.8333, 0.382], ["Si", 0.5, 1.0, 0.382], ["Si", 0.6667, 0.3333, 0.382], ["Si", 0.8333, 0.6667, 0.382], ["Si", 0.8333, 0.1667, 0.382], ["C", 0.1667, 0.6667, 0.3681], ["C", 0.3333, 0.0, 0.3681], ["C", 0.1667, 0.1667, 0.3681], ["C", 0.3333, 0.5, 0.3681], ["C", 0.5, 0.8333, 0.3681], ["C", 0.5, 0.3333, 0.3681], ["C", 0.6667, 0.6667, 0.3681], ["C", 0.8333, 0.0, 0.3681], ["C", 0.6667, 0.1667, 0.3681], ["C", 0.8333, 0.5, 0.3681], ["C", 0.0, 0.8333, 0.3681], ["C", 0.0, 0.3333, 0.3681], ["H", 0.1667, 0.6667, 0.3445], ["H", 0.3333, 0.0, 0.3445], ["H", 0.1667, 0.1667, 0.3445], ["H", 0.3333, 0.5, 0.3445], ["H", 0.5, 0.8333, 0.3445], ["H", 0.5, 0.3333, 0.3445], ["H", 0.6667, 0.6667, 0.3445], ["H", 0.8333, 0.0, 0.3445], ["H", 0.6667, 0.1667, 0.3445], ["H", 0.8333, 0.5, 0.3445], ["H", 0.0, 0.8333, 0.3445], ["H", 0.0, 0.3333, 0.3445], ["Si", 0.0016, 0.4988, 0.0021], ["Si", 0.1655, 0.829, 0.0018], ["Si", 0.9946, 0.9949, 0.9986], ["Si", 0.168, 0.3349, 0.0008], ["Si", 0.3323, 0.6645, 0.0019], ["Si", 0.336, 0.1587, 0.9965], ["Si", 0.4932, 0.4983, 0.9973], ["Si", 0.6686, 0.8351, 0.0007], ["Si", 0.499, 0.9955, 0.0011], ["Si", 0.6652, 0.3347, 0.9989], ["Si", 0.8353, 0.6648, 0.9995], ["Si", 0.8358, 0.172, 0.0012], ["C", 0.1673, 0.6656, 0.0154], ["C", 0.3329, 0.9963, 0.0141], ["C", 0.1671, 0.1633, 0.0105], ["C", 0.3328, 0.4993, 0.0148], ["C", 0.5005, 0.8306, 0.0146], ["C", 0.4961, 0.3317, 0.0119], ["C", 0.6663, 0.6643, 0.012], ["C", 0.8344, 0.0023, 0.0137], ["C", 0.665, 0.166, 0.0132], ["C", 0.8338, 0.499, 0.0137], ["C", 0.9997, 0.8327, 0.014], ["C", 0.002, 0.3333, 0.0156], ["Si", 0.1669, 0.6664, 0.0563], ["Si", 0.3333, 0.9998, 0.0555], ["Si", 0.1671, 0.1658, 0.0543], ["Si", 0.3334, 0.4998, 0.0558], ["Si", 0.5, 0.8326, 0.0559], ["Si", 0.4985, 0.3328, 0.0543], ["Si", 0.6662, 0.6654, 0.0547], ["Si", 0.8339, 0.0006, 0.0554], ["Si", 0.6661, 0.1666, 0.0552], ["Si", 0.8331, 0.4999, 0.0554], ["Si", 0.9998, 0.8333, 0.0555], ["Si", 0.0005, 0.3334, 0.0563], ["C", 0.1667, 0.5, 0.0692], ["C", 0.3333, 0.8333, 0.0692], ["C", 0.1667, 1.0, 0.0692], ["C", 0.3333, 0.3333, 0.0692], ["C", 0.5, 0.6667, 0.0692], ["C", 0.5, 0.1667, 0.0692], ["C", 0.6667, 0.5, 0.0692], ["C", 0.8333, 0.8333, 0.0692], ["C", 0.6667, 1.0, 0.0692], ["C", 0.8333, 0.3333, 0.0692], ["C", 0.0, 0.6667, 0.0692], ["C", 0.0, 0.1667, 0.0692], ["Si", 0.1667, 0.5, 0.111], ["Si", 0.3333, 0.8333, 0.111], ["Si", 0.1667, 1.0, 0.111], ["Si", 0.3333, 0.3333, 0.111], ["Si", 0.5, 0.6667, 0.111], ["Si", 0.5, 0.1667, 0.111], ["Si", 0.6667, 0.5, 0.111], ["Si", 0.8333, 0.8333, 0.111], ["Si", 0.6667, 1.0, 0.111], ["Si", 0.8333, 0.3333, 0.111], ["Si", 0.0, 0.6667, 0.111], ["Si", 0.0, 0.1667, 0.111], ["C", 0.1667, 0.6667, 0.1249], ["C", 0.3333, 0.0, 0.1249], ["C", 0.1667, 0.1667, 0.1249], ["C", 0.3333, 0.5, 0.1249], ["C", 0.5, 0.8333, 0.1249], ["C", 0.5, 0.3333, 0.1249], ["C", 0.6667, 0.6667, 0.1249], ["C", 0.8333, 0.0, 0.1249], ["C", 0.6667, 0.1667, 0.1249], ["C", 0.8333, 0.5, 0.1249], ["C", 0.0, 0.8333, 0.1249], ["C", 0.0, 0.3333, 0.1249], ["Si", 0.1667, 0.6667, 0.1665], ["Si", 0.3333, 0.0, 0.1665], ["Si", 0.1667, 0.1667, 0.1665], ["Si", 0.3333, 0.5, 0.1665], ["Si", 0.5, 0.8333, 0.1665], ["Si", 0.5, 0.3333, 0.1665], ["Si", 0.6667, 0.6667, 0.1665], ["Si", 0.8333, 0.0, 0.1665], ["Si", 0.6667, 0.1667, 0.1665], ["Si", 0.8333, 0.5, 0.1665], ["Si", 0.0, 0.8333, 0.1665], ["Si", 0.0, 0.3333, 0.1665], ["C", 1.0, 0.5, 0.1802], ["C", 0.1667, 0.8333, 0.1802], ["C", 0.0, 0.0, 0.1802], ["C", 0.1667, 0.3333, 0.1802], ["C", 0.3333, 0.6667, 0.1802], ["C", 0.3333, 0.1667, 0.1802], ["C", 0.5, 0.5, 0.1802], ["C", 0.6667, 0.8333, 0.1802], ["C", 0.5, 1.0, 0.1802], ["C", 0.6667, 0.3333, 0.1802], ["C", 0.8333, 0.6667, 0.1802], ["C", 0.8333, 0.1667, 0.1802], ["Si", 1.0, 0.5, 0.222], ["Si", 0.1667, 0.8333, 0.222], ["Si", 0.0, 0.0, 0.222], ["Si", 0.1667, 0.3333, 0.222], ["Si", 0.3333, 0.6667, 0.222], ["Si", 0.3333, 0.1667, 0.222], ["Si", 0.5, 0.5, 0.222], ["Si", 0.6667, 0.8333, 0.222], ["Si", 0.5, 1.0, 0.222], ["Si", 0.6667, 0.3333, 0.222], ["Si", 0.8333, 0.6667, 0.222], ["Si", 0.8333, 0.1667, 0.222], ["C", 0.1667, 0.6667, 0.2359], ["C", 0.3333, 0.0, 0.2359], ["C", 0.1667, 0.1667, 0.2359], ["C", 0.3333, 0.5, 0.2359], ["C", 0.5, 0.8333, 0.2359], ["C", 0.5, 0.3333, 0.2359], ["C", 0.6667, 0.6667, 0.2359], ["C", 0.8333, 0.0, 0.2359], ["C", 0.6667, 0.1667, 0.2359], ["C", 0.8333, 0.5, 0.2359], ["C", 0.0, 0.8333, 0.2359], ["C", 0.0, 0.3333, 0.2359], ["H", 0.1667, 0.6667, 0.2595], ["H", 0.3333, 0.0, 0.2595], ["H", 0.1667, 0.1667, 0.2595], ["H", 0.3333, 0.5, 0.2595], ["H", 0.5, 0.8333, 0.2595], ["H", 0.5, 0.3333, 0.2595], ["H", 0.6667, 0.6667, 0.2595], ["H", 0.8333, 0.0, 0.2595], ["H", 0.6667, 0.1667, 0.2595], ["H", 0.8333, 0.5, 0.2595], ["H", 0.0, 0.8333, 0.2595], ["H", 0.0, 0.3333, 0.2595], ["O", 0.5812, 0.0047, 0.8826], ["Be", 0.0532, 0.8547, 0.8407], ["O", 0.6596, 0.1607, 0.6808], ["O", 0.1482, 0.8036, 0.9652], ["O", 0.2108, 0.9827, 0.8395], ["Be", 0.135, 0.3499, 0.9056], ["Be", 0.4966, 0.7631, 0.6626], ["Be", 0.8692, 0.5953, 0.8072], ["O", 0.9161, 0.0329, 0.8349], ["O", 0.8172, 0.2699, 0.7932], ["O", 0.7252, 0.504, 0.9153], ["Be", 0.0104, 0.8327, 0.9521], ["Be", 0.8, 0.9755, 0.6518], ["O", 0.4849, 0.9691, 0.9647], ["O", 0.3452, 0.7272, 0.8772], ["Be", 0.7474, 0.3706, 0.7906], ["O", 0.667, 0.5185, 0.7293], ["Be", 0.4674, 0.0001, 0.7642], ["Be", 0.9811, 0.1953, 0.8518], ["Be", 0.1558, 0.6512, 0.9532], ["O", 0.7154, 0.2414, 0.9173], ["O", 0.5206, 0.8247, 0.9196], ["O", 0.9971, 0.4921, 0.6421], ["O", 0.2016, 0.5082, 0.6852], ["O", 0.2092, 0.8692, 0.64], ["Be", 0.5858, 0.6797, 0.8159], ["Be", 0.8118, 0.1916, 0.9335], ["Be", 0.3396, 0.0684, 0.8205], ["Be", 0.7566, 0.5648, 0.7001], ["Be", 0.6501, 0.9592, 0.9067], ["O", 0.043, 0.8597, 0.6838], ["O", 0.3245, 0.1596, 0.6388], ["Be", 0.8121, 0.1581, 0.6801], ["Be", 0.0687, 0.3935, 0.6646], ["O", 0.7967, 0.0063, 0.6855], ["O", 0.7698, 0.2925, 0.7295], ["Be", 0.9798, 0.3612, 0.8034], ["O", 0.6813, 0.7731, 0.8423], ["Be", 0.6753, 0.177, 0.8839], ["Be", 0.6559, 0.9095, 0.7032], ["Be", 0.5141, 0.4008, 0.7208], ["Be", 0.6952, 0.363, 0.9319], ["O", 0.3364, 0.6629, 0.7275], ["O", 0.7897, 0.4587, 0.6856], ["O", 0.4624, 0.5049, 0.9621], ["O", 0.2548, 0.1191, 0.7317], ["O", 0.4482, 0.2474, 0.824], ["O", 0.9459, 0.845, 0.8664], ["Be", 0.4485, 0.2129, 0.786], ["O", 0.9417, 0.9735, 0.6397], ["Be", 0.6678, 0.1793, 0.6464], ["O", 0.4919, 0.6407, 0.683], ["Be", 0.3646, 0.556, 0.7049], ["Be", 0.3184, 0.4979, 0.9501], ["Be", 0.9066, 0.7713, 0.6668], ["O", 0.3424, 0.1238, 0.9612], ["O", 0.8652, 0.2099, 0.966], ["Ba", 0.1349, 0.1407, 0.6814], ["O", 0.6708, 0.8386, 0.7311], ["O", 0.7962, 0.1361, 0.6385], ["Ba", 0.2784, 0.1253, 0.8876], ["O", 0.0438, 0.2851, 0.8217], ["Be", 0.4176, 0.3668, 0.8097], ["Be", 0.342, 0.032, 0.649], ["Be", 0.6865, 0.297, 0.699], ["O", 0.3491, 0.6975, 0.6416], ["O", 0.2765, 0.4915, 0.9141], ["Be", 0.96, 0.1309, 0.8072], ["Be", 0.6315, 0.8657, 0.7627], ["Be", 0.9935, 0.5246, 0.764], ["O", 0.8591, 0.6805, 0.9633], ["Be", 0.8392, 0.4852, 0.6525], ["Be", 0.5024, 0.0181, 0.6777], ["O", 0.6207, 0.2622, 0.8657], ["O", 0.0864, 0.222, 0.8831], ["Be", 0.7702, 0.6379, 0.9338], ["Be", 0.7939, 0.6057, 0.751], ["Be", 0.6027, 0.621, 0.6663], ["Be", 0.9278, 0.8308, 0.8994], ["O", 0.3904, 0.9533, 0.7345], ["O", 0.6004, 0.294, 0.7737], ["Ba", 0.8976, 0.4794, 0.8775], ["O", 0.5034, 0.0391, 0.6383], ["O", 0.3275, 0.6669, 0.9645], ["Be", 0.7853, 0.1376, 0.7724], ["Be", 0.1823, 0.8192, 0.9186], ["Be", 0.0186, 0.3535, 0.9542], ["Ba", 0.0727, 0.9439, 0.7702], ["O", 0.5457, 0.5139, 0.6409], ["O", 0.1688, 0.3618, 0.9647], ["O", 0.5742, 0.7607, 0.789], ["O", 0.0564, 0.8527, 0.9181], ["Be", 0.3881, 0.0182, 0.947], ["Be", 0.9223, 0.3747, 0.7156], ["Be", 0.2347, 0.6456, 0.667], ["Be", 0.3688, 0.0789, 0.7173], ["O", 0.8678, 0.7613, 0.7425], ["Be", 0.5087, 0.8333, 0.9526], ["O", 0.8999, 0.0887, 0.7765], ["Be", 0.925, 0.1774, 0.8966], ["O", 0.1325, 0.3254, 0.6415], ["O", 0.9895, 0.3186, 0.9199], ["Be", 0.1767, 0.5966, 0.7128], ["O", 0.2162, 0.7396, 0.6913], ["O", 0.6496, 0.8339, 0.6405], ["O", 0.6669, 0.3468, 0.9643], ["O", 0.7033, 0.3357, 0.6367], ["O", 0.9491, 0.2986, 0.6886], ["O", 0.5267, 0.2592, 0.7161], ["O", 0.3412, 0.9454, 0.9154], ["O", 0.6647, 0.8528, 0.9647], ["Be", 0.2626, 0.6297, 0.9023], ["Ba", 0.3109, 0.5406, 0.7768], ["Be", 0.3707, 0.8186, 0.7137], ["O", 0.8495, 0.2035, 0.8693], ["O", 0.027, 0.5025, 0.966], ["O", 0.3523, 0.0197, 0.6834], ["Be", 0.8432, 0.8752, 0.8461], ["O", 0.0375, 0.5119, 0.7322], ["O", 0.9723, 0.7469, 0.8164], ["O", 0.3719, 0.408, 0.7241], ["Ba", 0.5358, 0.6146, 0.8853], ["O", 0.0687, 0.5125, 0.7913], ["Be", 0.7624, 0.7711, 0.7211], ["O", 0.1529, 0.6606, 0.9189], ["Be", 0.8077, 0.911, 0.9417], ["O", 0.7565, 0.6999, 0.6864], ["Be", 0.6385, 0.2902, 0.7423], ["Be", 0.4305, 0.8721, 0.8957], ["O", 0.5078, 0.8815, 0.6885], ["O", 0.346, 0.2886, 0.7792], ["Be", 0.6109, 0.3274, 0.8379], ["O", 0.6202, 0.0107, 0.7682], ["O", 0.8624, 0.6513, 0.6403], ["O", 0.8556, 0.5391, 0.7733], ["Be", 0.3119, 0.2684, 0.745], ["Ba", 0.6306, 0.9897, 0.8281], ["O", 0.4739, 0.5164, 0.8212], ["O", 0.8075, 0.043, 0.9191], ["O", 0.7497, 0.4509, 0.8224], ["O", 0.3885, 0.0397, 0.7904], ["O", 0.9665, 0.9584, 0.9625], ["Be", 0.1783, 0.8523, 0.6772], ["O", 0.7882, 0.7824, 0.9187]]}, "definitions": "The barrier for holes is the channel's valence edge less the insulator's, and that for electrons is the insulator's conduction edge less the channel's. By our own rule, the glass's valence edge passes over one filled level for every 20 anions, which in oxides usually puts it 0.2 to 0.7 eV under the highest, and with nitrogen can put it further. Its conduction edge passes over up to as many empty levels that are spread over fewer than ten atoms.", "run_times": ["r²SCAN and HSE06 on the channel's crystal (8 atoms): 8 s on 16 vCPUs (Intel Xeon).", "melt, quench and vibrations of the glass with PET-MAD, 6 runs (142 atoms): 3,108 to 4,304 s each on 4 vCPUs (AMD EPYC).", "r²SCAN relaxation of the glass in the DFT code, 6 runs (142 atoms): 207 to 652 s each on 16 vCPUs (Intel Xeon).", "levels of the glass in the DFT code, once with HSE06 and twice with dielectric-dependent PBE0, 6 runs (142 atoms): 235 to 383 s each on 16 vCPUs (Intel Xeon).", "melt and quench of the insulator on the channel with PET-MAD, 10 runs (312 atoms): 708 to 2,829 s each on 16 vCPUs (AMD EPYC, Intel Xeon).", "r²SCAN relaxation of the stack in the DFT code, 10 runs (408 atoms): 236 to 445 s each on 16 vCPUs (Intel Xeon)."]}